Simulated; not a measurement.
{"formula": "BaNb2O6", "space_group": "Pbam", "property": "point defect", "of": {"defect": "Cl on O's site", "site": ["O", "4h", 0.1955, 0.5397, 0.5]}, "method": {"name": "HSE06 supercell at one k-point, with the atoms held where r²SCAN left them after a search in PBEsol, and corrected for its size", "program": "VASP 6.6.1, with our DFT code for the band gap and the permittivities, and pydefect 0.10.1 for the correction", "known_error": "Twenty donors' levels were 0.13 eV from measured ones on average, but the eight deeper than 0.1 eV were 0.3 off and the worst 1.2."}, "notes": ["Only the nearest neighbours are listed, so longer bonds may be left out.", "In such a compound of Nb, HSE06's gap may be too wide as well as too narrow, and the levels' depths err with it.", "The remaining notes are on the crystal's structure and ground state.", "A measured crystal that otherwise matches it is reported with a distortion to a lower symmetry, which the calculated one lacks.", "In a wide-gap oxide of Ti, V, Nb, Ta, Mo or W, the gap in r²SCAN is typically 0 to 15% below the measured edge of absorption, by our tests."], "structure": {"cell": {"a": 6.13, "b": 10.47, "c": 3.897}, "sites": [["Ba", "2a", 0, 0, 0], ["Nb", "4h", 0.0447, 0.3483, 0.5], ["O", "4g", 0.0925, 0.3483, 0], ["O", "4h", 0.1136, 0.8048, 0.5], ["O", "4h", 0.1955, 0.5397, 0.5]], "relaxed_in": "r²SCAN", "starting_structure": "a measured one from the Crystallography Open Database"}, "values": {"host_band_gap_eV": 4.08, "stable_charges": [1, 0], "further_charges_may_be_stable": true, "transition_levels": [{"charges": "+1/0", "above_valence_band_eV": 3.66, "below_conduction_band_eV": 0.41}]}, "ground_state": {"method": "r²SCAN", "program": "our DFT code", "energy_above_hull_meV_per_atom": 0, "magnetic_order": "none"}, "notes_on_the_results": {"notes": ["Charges from +1 to −1 were calculated, in a supercell of 72 atoms whose images lie 9.9 Å apart. There, at one mean-value k-point, away from Γ, VASP relaxed ten defect structures with PBEsol, and then, with r²SCAN, the best at each charge that the defect held. A relaxation stops, often at its first step in the second functional, once it is predicted to gain under 4 meV more in the first or 8 meV in the second, and that gain is counted. One that runs out of steps may have up to 50 meV left. The size correction (after Kumagai and Oba) uses a static permittivity of 17 to over 200 by axis. Of three sites it is on the one that is lowest at a charge of +1, by 0.17 and 0.26 eV in PBEsol. Its other charges were started only there, and on another site its levels may differ.", "VASP then ran HSE06 on two of the defect's structures and on the perfect cell, with the atoms held. Those are the states that were stable in r²SCAN or might become so, and the hybrid hasn't tested any other charge. The valence-band top is the perfect cell's highest level, moved by r²SCAN's step from its k-point to the true top, and the gap of 4.1 eV is HSE06's by our DFT code.", "As the Fermi level rises through the gap, the defect's charge goes from +1 to 0. (+1/0) lies 3.66 eV above the valence-band top and 0.41 eV below the conduction-band bottom. No negative state was found to be stable in the gap (but no starting structure put a second electron into the first one's distortion).", "Counting from the valence-band top, the study from r²SCAN's energies, in the same gap, has (+1/0) at 3.59 eV. That study's energy at a charge of 0 isn't plain r²SCAN's, whose self-interaction tends to spread a carrier. The trapped electron's energy is taken from its orbital, as calculated in the same structure without that carrier.", "At a charge of +1, it has 2 Nb at 2.44 to 2.69 Å, 4 O at 2.75 to 2.85 Å and 2 Ba at 2.93 Å, where O had 2 Nb at 1.88 to 2.21 Å, 3 O at 2.54 to 2.82 Å and 2 Ba at 2.73 Å, and lies 0.5 Å off the site. At a charge of 0, with one unpaired electron and 69% of the atoms' spin on one Nb, it has 2 Nb at 2.41 to 2.67 Å, 4 O at 2.76 to 2.85 Å and 2 Ba at 2.93 Å, where O had 2 Nb at 1.88 to 2.21 Å, 3 O at 2.54 to 2.82 Å and 2 Ba at 2.73 Å, and lies 0.4 Å off the site.", "With self-interaction taken out, the study in r²SCAN traps an electron 0.49 eV from the conduction-band bottom, at a charge of 0. Methods can differ by half an eV or more on such a carrier, even on one structure.", "The remaining notes are on the crystal's structure and ground state.", "The crystal's relaxation began in space group P2_1/c with 18 atoms in the primitive cell, and ended within 0.03 Å of the higher symmetry of space group Pbam."]}, "run_times": {"this_property": ["Our DFT code, r²SCAN single point (18 atoms, 36 k-points): 12 s on 4 vCPUs (AMD EPYC).", "Our DFT code, r²SCAN single point (18 atoms, 150 k-points): 9 s on 16 vCPUs (AMD EPYC).", "Our DFT code, HSE06 single point with band energies (18 atoms, 30 k-points, bands at 3 k-points): 81 s on 16 vCPUs (Intel Xeon).", "Our DFT code, r²SCAN single point with band energies (18 atoms, 84 k-points, bands at 4 k-points): 15 s on 4 vCPUs (AMD EPYC).", "Our DFT code, r²SCAN DFPT Γ-point phonons, permittivity and Born charges with their ground state (18 atoms, 36 k-points, 36-point k-mesh for the density and further k-points of its own for the field's response): 37 s on 16 vCPUs (AMD EPYC).", "Our DFT code, r²SCAN DFPT Γ-point phonons with their ground state (18 atoms, 150 k-points): 2.1 min on 16 vCPUs (Intel Xeon).", "pydefect, finite-size charge corrections, 16 runs: 2 to 4 s each on 4 vCPUs, summing to 45 s.", "Its runs, timed or not, include those on the perfect crystal, and the semilocal search for the defect's structures."]}}